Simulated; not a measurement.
{"formula": "TiTa2Mo6", "space_group": "P-31m", "property": "electric field gradients and quadrupole couplings", "method": {"name": "r²SCAN", "program": "dft", "known_error": "In our tests on 74 crystals, 83 quadrupole couplings of various elements lay typically 10% from the measured ones, and within 25% four times in five, though small ones can be far off."}, "notes": ["The gradients are for atoms at rest. Vzz is the tensor's principal value of largest size. A coupling is the size of eQVzz/h, for the isotope's tabulated quadrupole moment Q (Stone, IAEA, INDC(NDS)-0833, 2021).", "Spin–orbit coupling is left out, which can move the gradients at and beside Ta. In our tests it moved some heavy elements' by next to nothing, and Bi's in Bi₂Se₃ by over half."], "caution": "Some of these results are doubtful; see the notes after them.", "structure": {"cell": {"a": 7.721, "c": 2.809}, "sites": [["Ti", "1a", 0, 0, 0], ["Ta", "2c", "1/3", "2/3", 0], ["Mo", "6k", 0.3313, 0, 0.3457]], "relaxed_in": "r²SCAN", "starting_structure": "a calculated one from the Alexandria database"}, "values": {"sites": {"Ti": {"Vzz_1e21_V_per_m2": 1.65, "asymmetry": 0.0, "Vzz_axis": "along c (towards a neighbouring Ti)", "isotope": "49Ti", "quadrupole_coupling_size_MHz": 9.86, "highest_NQR_line_MHz": 2.11}, "Ta": {"Vzz_1e21_V_per_m2": null}, "Mo": {"Vzz_1e21_V_per_m2": 0.95, "asymmetry": 0.1, "isotope": "95Mo", "quadrupole_coupling_size_MHz": 0.504, "highest_NQR_line_MHz": 0.151}}}, "ground_state": {"method": "r²SCAN", "program": "dft", "energy_above_hull_meV_per_atom": 60, "magnetic_order": "none"}, "notes_on_the_results": {"notes": ["In 10²¹ V/m², Vzz comes out as +0.66 (asymmetry 0.00) at Ta. That isn't given as a value, since it changes much with the k-points.", "At Mo, a coarser mesh of k-points may change the gradient by up to a quarter, or by 0.04 × 10²¹ V/m² where it is small."]}, "run_times": {"this_property": ["r²SCAN single point with electric field gradients, 2 runs (9 atoms): 12 s (1,536 k-points) and 18 s (3,000 k-points) on 16 vCPUs (AMD EPYC)."]}}